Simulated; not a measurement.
{"formula": "FrTiI3", "space_group": "C2/m", "property": "refractive index and optical absorption", "method": {"name": "r²SCAN+U+rVV10 by independent particles, moved to HSE06's gap, without excitons, local fields, phonons or spin–orbit coupling", "program": "dft", "known_error": "We have no test on magnets, and in our tests on 54 other crystals with direct gaps over 1.2 eV, it missed the refractive index measured below the gap by 3% on average."}, "notes": ["In a magnet one shift for all transitions is crude, and those within an ion's own shell, which colour many such crystals, are missing. If p, d or f levels of I form a band edge, spin–orbit coupling mixes them, which can brighten a weak or forbidden transition, though not one that parity forbids, and can shrink the spread between polarisations.", "HSE06 can hold up moments and open a false gap in a compound that is really a metal, as many with one d electron or a mixed valence are.", "The onsets share the error of HSE06's gap. In our tests on 44 magnetic insulators of 3d metals, HSE06 missed the measured gap, mostly an edge of absorption, by 0.7 eV on average, and was usually too wide.", "The remaining notes are on the crystal's structure and ground state.", "The crystal's structure is within 0.1 Å of space group P6_3/mmc.", "Nearly all the compounds of Fr from which the hull is built are copies of like elements' compounds, so a missing competing phase is likelier than usual.", "In our tests on five chlorides and bromides, the gap in r²SCAN with a U was up to 1.5 eV too narrow.", "r²SCAN+U+rVV10 can choose the wrong magnetic order, or give one to a crystal that really has none.", "With a U, an order of the d orbitals can distort a crystal far more than it really does."], "caution": "The crystal's structure or ground state is in some doubt; see the notes after the results.", "values": {"refractive_index_at_long_wavelengths": 2.02, "electronic_permittivity": 4.1, "refractive_index_at_589_nm": 2.12, "refractive_index_at_589_nm_by_polarisation": {"at 15° from a": 2.07, "at 14° from b": 2.08, "at 6° from c": 2.22}, "birefringence_at_long_wavelengths": 0.062, "birefringence_at_589_nm": 0.144, "abbe_number": null, "onset_of_direct_absorption_at_1_per_μm_eV": 2.55, "onset_above_band_gap_eV": 0.2, "onset_of_direct_absorption_at_10_per_μm_eV": 4.3, "direct_absorption_at_589_nm_per_μm": 0, "efficiency_of_an_ideal_solar_cell_0.5_μm_thick_by_direct_absorption_percent": 11.5}, "structure": {"cell": {"a": 14.255, "b": 8.222, "c": 6.936, "beta": 90.25}, "sites": [["Fr", "4i", 0.3328, 0, 0.2506], ["Ti", "2a", 0, 0, 0], ["Ti", "2c", 0, 0, 0.5], ["I", "4i", 0.1659, 0, 0.7522], ["I", "8j", 0.082, 0.2494, 0.2522]], "relaxed_in": "r²SCAN+U+rVV10 (U = 1.4 eV on Ti)", "starting_structure": "a guess, made by putting other elements into another crystal's structure, with its cell estimated from like compounds, by learned potentials and a fit to DFT's volumes"}, "ground_state": {"method": "r²SCAN+U+rVV10", "program": "dft", "energy_above_hull_meV_per_atom": 0, "magnetic_order": "antiferromagnetic", "kind_of_order_is_decided_in_this_method": false}, "notes_on_the_results": {"notes": ["Every transition is moved up by 0.41 eV, which makes the least direct gap 2.40 eV, as in HSE06. The band gap in HSE06 is 2.35 eV, and without phonons nothing is absorbed between the two.", "The transition across r²SCAN+U+rVV10's least direct gap is forbidden or nearly so: its Kane energy 2|p|²/m is under 0.01 eV. The first transition at that point whose mean Kane energy is 1 eV or more lies 1.92 eV higher.", "Some polarisation reaches 1 per μm at 2.42 eV, and at 3.30 eV all of them do, a spread of 0.88 eV. The first polarisation lies at 47° from a and the last at 11° from a, 37° apart. In between, the strongest absorption falls back to 0.97 per μm, at 2.52 eV.", "Up to 9 eV, the mean ε₂, smoothed by 0.1 eV, has peaks of 0.87 at 2.7 eV and 7.0 at 7.7 eV.", "The mean index rises by 0.2254 from 656 to 486 nm, for an Abbe number of 5.0, which doesn't count, since the crystal absorbs at or near those wavelengths.", "Sunlight (AM1.5G) offers 8.1 mA/cm² above the band gap of 2.35 eV, of which a film 500 nm thick on a mirror, with no reflection at its front, absorbs 6.1. With only the radiative loss of a perfect absorber with that gap, a film's efficiency would be 11.5%.", "The remaining notes are on the crystal's structure and ground state.", "The crystal's relaxation began in space group P6_3/mmc with 10 atoms in the primitive cell, and didn't keep that symmetry.", "The magnetic order is undecided, since the lowest states are too close to rank with confidence.", "The gap depends on the order: in r²SCAN+U+rVV10 and on the same k-points, another state, with a net moment of 2.0 μB per formula unit, has a gap that is 0.13 eV narrower."]}, "run_times": {"this_property": ["HSE06 single point with band energies, 2 runs (20 atoms, 4 k-points, bands at 3 k-points, spin-polarised): 60 to 71 s each on 32 vCPUs (Intel Xeon).", "PBEsol+U single point, 2 runs (20 atoms, 4 k-points, spin-polarised): 27 s to 8.4 min each on 4 vCPUs (Intel Xeon).", "PBEsol+U search for the lowest filling of the orbitals (20 atoms, 4 k-points, spin-polarised, light settings): 6.2 min on 4 vCPUs (Intel Xeon).", "r²SCAN+U+rVV10 single point with independent-particle optics, 2 runs (20 atoms, 72 k-points, spin-polarised): 4.1 min (1 k-point for the optics, 64 empty bands) and 2.6 h (155 empty bands, k·p interpolation between the k-points) on 16 vCPUs.", "Together these used 44 vCPU-hours."]}}